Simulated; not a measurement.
{"formula": "Fr2AmO4", "space_group": "I4/mmm", "property": "Bader charges", "method": {"name": "r²SCAN, with Bader's analysis of the density", "program": "our DFT code", "known_error": "In our tests on over 100 crystals, our DFT code's and VASP's mean charges of an element differed by 0.01 e in the median, and by about 0.3 e at most, in perchlorates, where our DFT code's match a calculation with all the electrons."}, "notes": ["Sites are numbered by element in the order of the structure's list, and are given only where an element's atoms differ by 0.05 e or more.", "A Bader charge is not an oxidation state: in a salt it's usually smaller, and in an alloy it also counts how the atoms share the space.", "Our own script averages the atoms' charges, and gives any maximum of the density on a bond between two like atoms of a non-metal or metalloid to those atoms.", "The values leave out spin–orbit coupling.", "The remaining notes are on the crystal's structure and ground state.", "Rough estimates, from structures that learned potentials relaxed, put some other structures of this formula higher, and DFT didn't calculate them.", "Nearly all the compounds of Am and Fr from which the hull is built are copies of like elements' compounds, so a missing competing phase is likelier than usual.", "A partly filled 5f shell has several states in r²SCAN, and a calculation can end in one that is up to 0.1 eV per atom above the lowest, with another gap and another ranking of the magnetic orders. In our tests against measurement, r²SCAN bound trivalent americium too weakly, by about 0.8 eV for each Am atom, and tetravalent by 0.4. So it can make americium divalent where it really isn't.", "The ground state's moments on americium are the spins alone, without the orbital moments that spin–orbit coupling brings. In trivalent americium, the usual kind, the orbital moment cancels the spin, so americium may really have no moment.", "r²SCAN puts the filled 5f levels of americium too high and the empty ones too low, so the real gap may be much wider than r²SCAN's, as it was by 1.5 to 2 eV in our tests of three dioxides.", "r²SCAN can choose the wrong magnetic order, or give one to a crystal that really has none."], "caution": "The crystal's structure or ground state is in some doubt; see the notes after the results.", "values": {"mean_charges_e": {"Fr": 0.87, "Am": 2.52, "O": -1.06}, "charges_of_unlike_sites_e": {"O1": -1.17, "O2": -0.96}, "mean_basin_volumes_Å3": {"Fr": 38.3, "Am": 13.8, "O": 15.0}}, "structure": {"cell": {"a": 4.428, "c": 15.329}, "sites": [["Fr", "4e", 0, 0, 0.3496], ["Am", "2a", 0, 0, 0], ["O", "4c", 0, 0.5, 0], ["O", "4e", 0, 0, 0.1217]], "relaxed_in": "r²SCAN", "starting_structure": "a guess, made by putting other elements into another crystal's structure, with its cell estimated from like compounds, by learned potentials and a fit to DFT's volumes"}, "ground_state": {"method": "r²SCAN", "program": "our DFT code", "energy_above_hull_meV_per_atom": 0, "magnetic_order": "antiferromagnetic", "kind_of_order_is_decided_in_this_method": false}, "notes_on_the_results": {"notes": ["The remaining notes are on the crystal's structure and ground state.", "The magnetic order is undecided, since the states that were compared may fill their orbitals differently."]}, "run_times": {"this_property": ["Our DFT code, r²SCAN single point with Bader charges (14 atoms, 144 k-points, spin-polarised): 49 s on 16 vCPUs (Intel Xeon)."]}}